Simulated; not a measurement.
{"formula": "BaMgIn3", "space_group": "I4mm", "property": "optical response and colour of a metal", "method": {"name": "r²SCAN", "program": "dft", "known_error": "In our tests on 21 metals, its reflectance near 633 nm missed the measured one by 4 percentage points in the median, but by 19 to 28 in copper, TiN and AuAl₂, and in an earlier test by 38 in VN."}, "notes": ["The spectrum is that of independent particles, without local fields or spin–orbit coupling. The free electrons' damping isn't calculated, but taken as 0.1 eV. The transitions between bands are smeared by 0.1 eV, and their lifetimes, which would smooth peaks and dips, are left out.", "A reflectance is a flat surface's at normal incidence, and the colour is that of its mirror reflection in daylight. They and ε are means over polarisations. The film is free-standing and has that mean ε, and the sunlight is AM1.5G. The sphere is far smaller than the wavelength, and a value for a range is a mean over photon energy.", "The lowest plasmon is taken as the first energy at which ε₁ rises through zero with an ε₂ under 2, or under 5 if that zero is sharp. The strongest peak of energy loss can lie far higher. Over 8 eV ε₁ often grazes zero, so the plasmon can be many eV wide, and another zero could have counted. Its energy hasn't been tested against measurement."], "structure": {"cell": {"a": 4.87, "c": 12.514}, "sites": [["Ba", "2a", 0, 0, 0], ["Mg", "2a", 0, 0, 0.3841], ["In", "2a", 0, 0, 0.6119], ["In", "4b", 0, 0.5, 0.2528]], "relaxed_in": "r²SCAN", "starting_structure": "a calculated one from the Alexandria database"}, "values": {"unscreened_plasma_energy_of_free_electrons_eV": 4.13, "least_unscreened_plasma_energy_over_polarisations_eV": 2.71, "polarisation_of_plasmon_and_onset": "across c", "lowest_plasmon_eV": 10.44, "interband_onset_eV": null, "reflectance_percent": {"450 nm": 64, "550 nm": 60, "633 nm": 59, "650 nm": 60}, "permittivity_at_633_nm": {"ε1": -3.6, "ε2": 23}, "interband_ε2": {"0.5 eV": 44, "0.75 eV": 38, "1 eV": 25, "1.25 eV": 33, "1.5 eV": 30, "2 eV": 22, "3 eV": 13, "5 eV": 3.0}, "plasmonic_quality_−ε1/ε2_at_633_nm": 0.16, "colour_CIELAB": {"L*": 82, "a*": 1, "b*": -3, "C*": 3}, "sunlight_absorbed_by_an_opaque_piece_percent": 38, "daylight_through_a_10_nm_film_percent": 19, "width_of_hyperbolic_range_eV": 0.0, "absorption_of_a_small_sphere_in_water_um2_per_um3": {"400 to 700 nm": 13, "700 to 1350 nm": 4.5}, "mean_interband_ε2_from_800_to_2500_nm": 34}, "ground_state": {"method": "r²SCAN", "program": "dft", "energy_above_hull_meV_per_atom": 45, "magnetic_order": "none"}, "notes_on_the_results": {"notes": ["The free electrons' plasma energy is 4.13 eV (4.7 across c and 2.7 along c). The plasmon is given for light polarised across c, where the crystal conducts best. That polarisation's ε₁ first rises through zero at 1.08 eV, but with an ε₂ of 28 that is too damped to count as a plasmon. The lowest zero that is sharp, or has little loss, is the plasmon at 10.44 eV.", "Up to 8 eV, the mean ε₂ of the transitions between bands has local peaks of 51 at 0.6 eV and 35 at 1.4 eV. For light polarised across c, the ε₂ of the transitions between bands is already over 1 at 0.3 eV, the lowest energy that is looked at, so no onset is given. A clear window, in which it stays under 1 just above the plasmon, is looked for only where the plasmon lies under 5 eV.", "At 633 nm, by axis, ε is −7.0 + 23i across c and 3.2 + 23i along c. Depending on the polarisation, it reflects 62% across c and 54% along c, a contrast of 9 points by the unrounded values.", "The absorption of a small sphere of it in water has no strong, clear peak between 0.5 and 5 eV, but rises to 159 μm² per μm³ by 5 eV. The sphere's plasmon needs ε₁ near −3.5 and a small ε₂.", "From 1.32 eV to 2.43 eV, ε₁ is negative for one polarisation and positive for another, and that is the widest of several such stretches. But to count as hyperbolic it has to be larger in size than ε₂ in both, and no such range is 0.05 eV wide. Within that stretch it comes nearest at 1.56 eV, where ε is −9.7 + 30i across c and 9.2 + 25i along c.", "The remaining notes are on the crystal's structure and ground state.", "The crystal lies 45 meV per atom above another structure of this formula, one from the Materials Project in space group I-4m2."]}, "run_times": {"this_property": ["r²SCAN single point with independent-particle optics (5 atoms, 400 k-points, 200-point k-mesh for the optics, 76 bands, k·p interpolation between the k-points): 26 s on 4 vCPUs (AMD EPYC)."]}}